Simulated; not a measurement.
{"material": "Pd₃Sn on 6H-SiC(000-1)", "family": "contacts to silicon carbide", "design": {"semiconductor": "6H-SiC", "face": "(000-1)", "contact": "Pd3Sn"}, "name": "Pd₃Sn on 6H-SiC(000-1)", "semiconductor": "6H-SiC", "semiconductor_face": "(000-1)", "contact": "Pd3Sn", "contact_structure": "relaxed from COD 9004160", "contact_space_group": "Pm-3m", "spin": "none, so any magnetic order is left out", "terminating_element": null, "segregated_element": null, "method": "Periodic cells of alternating semiconductor and contact, each with two interfaces and its own orientation of the contact, which takes the strain. The learned potential PET-MAD chose each cell's endings and arrangement. Our DFT code then relaxed all but the semiconductor's middle in r²SCAN (PAW, 480 eV). A barrier joins r²SCAN's Fermi level to the bulk's HSE06 band edges through the electrostatic potential in that middle, with spin–orbit coupling in the valence edge. It is the named face's, and the interface energy is the mean of that face's and the opposite one's. The interface energy is against the bulk semiconductor and the strained contact, whose strain energy is the learned potential's, at the chemical potentials given, which are in the middle of any range that is left free, and against the pure element for any added atoms. That with no reservoir has each cell at the potentials that favour it least, of those that the two crystals allow. A relaxation has settled once its forces are under 0.12 eV/Å and the next step promises under 0.03 eV, or once they are under 0.35 eV/Å and two steps have gained under 0.03 eV.", "check_against_measurements": {"summary": "This method failed its comparison with measurements on such contacts. Against 8 published barriers of cleanly laid or reacted contacts on bare 6H-SiC, it was 0.39 eV off (root mean square), and 0.18 eV too high on average. Seven more, on oxygen-covered 3C-SiC, were 0.71 eV too low. Over all 15, the difference between two contacts was 0.51 eV off, which is worse than the 0.41 eV of predicting none, and had the right sign in only 12 of 23 pairs that differ by 0.2 eV or more. Most compounds, and interface energies, are unchecked. The calculated gaps are 0.11 to 0.14 eV under the measured ones in Hara's thesis (Kyoto University). So these values are this method's, and aren't known to be a real contact's.", "properties": {}}, "notes": ["on this polar face the barrier is rough, as the potential's slope in the semiconductor's middle is followed in a straight line to the face", "every interface is clean and at 0 K; the search lets the outer 3 to 4 Å of each crystal mix, which for a reactive metal can take up most or all of the contact, as that may be only 11 Å thick", "the search is short and can miss the lowest arrangement, and the barriers have no image lowering or band bending", "the k-mesh is shifted to leave out the zone's centre, so states at a band's very edge aren't sampled; a negative barrier means that the Fermi level lies in the band, and its size is rough", "VASP supplied the band edges' small steps from the k-mesh to the true extrema, and the spin–orbit shift", "the search could add or remove outer atoms, so the element that meets the contact needn't be the one that usually ends this face"], "electron_barrier_eV": 0.9, "hole_barrier_eV": 2.01, "hse06_band_gap_eV": 2.91, "interface_energy_J_per_m2": 0.98, "interface_energy_with_no_reservoir_J_per_m2": 1.82, "values_are": "means over the cells", "cells_without_a_result": 0, "barrier_standard_error_eV": 0.16, "barrier_standard_error_is": "from the 0.27 eV by which such a contact's cells usually scatter", "chemical_potentials_against_the_elements_eV": {"Si": -0.36, "C": -0.36, "Pd": -0.36, "Sn": -1.08}, "cells": [{"contact_face": "(100)", "contact_strains_percent": [-2.1, -5.8], "area_angstrom2": 73.8, "formula": "C72Pd53Si81Sn15", "electron_barrier_eV": 0.98, "hole_barrier_eV": 1.92, "interface_energy_J_per_m2": 1.08, "rough_electron_barrier_at_the_opposite_face_eV": 0.84, "k_mesh": [6, 2, 1], "largest_force_eV_per_angstrom": 0.063, "relaxation_settled": true, "thickest_mixed_layer_angstrom": 0.0, "contact_atoms": 68, "contact_atoms_over_3.6_angstrom_from_the_semiconductors": 50, "structure_from_the_learned_potential": {"lattice_angstrom": [[4.615, 2.664, 0.0], [-9.23, 10.658, 0.0], [-1.065, 0.174, 36.507]], "species": ["Sn", "Sn", "Sn", "Sn", "Sn", "Pd", "Pd", "Pd", "Pd", "Pd", "Pd", "Pd", "Pd", "Pd", "Pd", "Pd", "Pd", "Pd", "Pd", "Si", "Si", "Si", "Si", "Si", "Si", "Si", "Si", "Si", "C", "C", "C", "C", "C", "C", "C", "C", "C", "Si", "Si", "Si", "Si", "Si", "Si", "Si", "Si", "Si", "C", "C", "C", "C", "C", "C", "C", "C", "C", "Si", "Si", "Si", "Si", "Si", "Si", "Si", "Si", "Si", "C", "C", "C", "C", "C", "C", "C", "C", "C", "Si", "Si", "Si", "Si", "Si", "Si", "Si", "Si", "Si", "C", "C", "C", "C", "C", "C", "C", "C", "C", "Si", "Si", "Si", "Si", "Si", "Si", "Si", "Si", "Si", "C", "C", "C", "C", "C", "C", "C", "C", "C", "Si", "Si", "Si", "Si", "Si", "Si", "Si", "Si", "Si", "C", "C", "C", "C", "C", "C", "C", "C", "C", "Si", "Si", "Si", "Si", "Si", "Si", "Si", "Si", "Si", "C", "C", "C", "C", "C", "C", "C", "C", "C", "Si", "Si", "Si", "Si", "Si", "Si", "Si", "Si", "Si", "C", "C", "C", "C", "C", "C", "C", "C", "C", "Si", "Si", "Si", "Si", "Si", "Si", "Si", "Si", "Si", "Pd", "Pd", "Pd", "Pd", "Pd", "Pd", "Pd", "Pd", "Pd", "Pd", "Pd", "Pd", "Pd", "Pd", "Sn", "Sn", "Sn", "Sn", "Sn", "Pd", "Pd", "Pd", "Pd", "Pd", "Pd", "Pd", "Pd", "Pd", "Pd", "Pd", "Sn", "Pd", "Sn", "Pd", "Sn", "Pd", "Sn", "Pd", "Sn", "Pd", "Pd", "Pd", "Pd", "Pd", "Pd", "Pd", "Pd", "Pd", "Pd"], "cartesian_positions_angstrom": [[0.569, 5.197, -14.576], [-3.112, 6.268, -14.582], [-2.191, 9.992, -14.574], [-5.89, 11.05, -14.565], [-0.325, 1.484, -14.546], [1.955, 2.802, -14.524], [-8.176, 9.737, -14.516], [-1.721, 3.873, -14.507], [-4.508, 8.636, -14.5], [-0.811, 7.607, -14.494], [1.55, 0.909, -12.344], [-6.305, 8.926, -12.34], [0.1, 3.544, -12.333], [-1.599, 6.026, -12.314], [-4.538, 6.387, -12.264], [1.344, 6.229, -12.224], [-2.918, 8.9, -12.221], [-4.72, 11.433, -12.191], [3.173, 3.626, -12.17], [-7.684, 9.783, -10.442], [-1.53, 4.435, -10.44], [-0.019, 7.118, -10.429], [-4.618, 9.753, -10.426], [1.52, 4.447, -10.421], [-6.164, 12.426, -10.419], [-3.066, 7.089, -10.417], [-6.154, 7.13, -10.41], [0.02, 1.786, -10.404], [-3.073, 3.563, -9.771], [-4.604, 11.551, -9.771], [3.068, 3.553, -9.77], [-3.08, 8.873, -9.768], [-4.625, 6.22, -9.765], [-1.532, 6.216, -9.763], [-6.152, 8.892, -9.758], [-0.005, 3.553, -9.757], [-7.692, 11.546, -9.754], [1.537, 6.221, -7.867], [-4.613, 11.547, -7.868], [3.075, 3.555, -7.865], [-1.537, 6.217, -7.861], [-3.077, 8.881, -7.863], [-4.617, 6.219, -7.861], [-6.153, 8.886, -7.857], [-0.002, 3.555, -7.856], [-7.691, 11.547, -7.854], [-4.617, 13.323, -7.258], [-1.541, 2.666, -7.257], [-3.076, 10.658, -7.257], [-3.078, 5.331, -7.257], [-1.54, 7.994, -7.256], [-4.615, 7.994, -7.255], [0.002, 5.332, -7.255], [1.538, 2.667, -7.255], [-6.15, 10.661, -7.254], [-6.151, 10.66, -5.348], [-4.614, 7.994, -5.348], [-3.076, 10.658, -5.349], [-3.076, 5.33, -5.349], [-1.537, 7.994, -5.348], [-1.538, 2.665, -5.349], [0.002, 5.33, -5.348], [0.0, 0.001, -5.35], [1.54, 2.665, -5.348], [1.539, 0.888, -4.726], [-6.153, 8.883, -4.726], [-4.614, 11.547, -4.725], [-4.614, 6.218, -4.726], [-3.076, 8.882, -4.725], [1.54, 6.218, -4.725], [-1.538, 6.217, -4.726], [3.077, 3.553, -4.725], [0.001, 3.553, -4.726], [1.538, 0.888, -2.831], [-6.153, 8.882, -2.831], [-4.615, 11.546, -2.831], [-4.615, 6.217, -2.831], [-3.077, 8.882, -2.831], [1.538, 6.217, -2.831], [-1.538, 6.217, -2.831], [3.077, 3.553, -2.831], [0.0, 3.553, -2.831], [0.0, 1.776, -2.204], [-7.692, 9.77, -2.204], [-6.153, 12.434, -2.204], [-1.538, 9.77, -2.204], [-4.615, 9.77, -2.204], [0.0, 7.105, -2.204], [-3.077, 7.105, -2.204], [1.538, 4.441, -2.204], [-1.538, 4.441, -2.204], [0.0, 1.776, -0.317], [-7.692, 9.77, -0.317], [-6.153, 12.434, -0.317], [-1.538, 9.77, -0.317], [-4.615, 9.77, -0.317], [0.0, 7.105, -0.317], [-3.077, 7.105, -0.317], [1.538, 4.441, -0.317], [-1.538, 4.441, -0.317], [-6.153, 10.658, 0.307], [-4.615, 7.993, 0.307], [-3.077, 10.658, 0.307], [-3.077, 5.329, 0.307], [-1.538, 7.993, 0.307], [-1.538, 2.664, 0.307], [0.0, 5.329, 0.307], [0.0, 0.0, 0.307], [1.538, 2.664, 0.307], [-6.153, 10.658, 2.2], [-4.615, 7.993, 2.2], [-3.077, 10.658, 2.2], [-3.077, 5.329, 2.2], [-1.538, 7.993, 2.2], [-1.538, 2.664, 2.2], [0.0, 5.329, 2.2], [0.0, 0.0, 2.2], [1.538, 2.664, 2.2], [0.0, 1.776, 2.831], [-7.692, 9.77, 2.831], [-6.153, 12.434, 2.831], [-1.538, 9.77, 2.831], [-4.615, 9.77, 2.831], [0.0, 7.105, 2.831], [-3.077, 7.105, 2.831], [1.538, 4.441, 2.831], [-1.538, 4.441, 2.831], [0.0, 1.771, 4.719], [-7.692, 9.772, 4.716], [-6.157, 12.434, 4.719], [-1.543, 9.772, 4.711], [-4.617, 9.766, 4.713], [0.001, 7.097, 4.711], [-3.073, 7.106, 4.71], [1.542, 4.436, 4.717], [-1.54, 4.438, 4.714], [1.538, 0.888, 5.37], [-6.156, 8.883, 5.358], [-4.616, 11.544, 5.334], [-4.615, 6.214, 5.316], [-3.078, 8.881, 5.356], [1.54, 6.211, 5.359], [-1.538, 6.214, 5.356], [3.078, 3.55, 5.37], [-0.001, 3.55, 5.335], [-4.621, 6.212, 7.18], [-4.614, 11.545, 7.206], [0.001, 3.55, 7.207], [-6.157, 8.884, 7.247], [-3.073, 3.544, 7.248], [-1.539, 6.212, 7.243], [-3.079, 8.878, 7.243], [1.537, 0.89, 7.266], [3.08, 3.546, 7.266], [-3.088, 5.326, 7.838], [-4.621, 7.981, 7.839], [-1.536, 7.991, 7.844], [-3.08, 10.655, 7.864], [-0.0, 5.323, 7.866], [-6.147, 10.662, 7.872], [-1.528, 2.662, 7.875], [-9.224, 10.644, 7.878], [1.53, 2.672, 7.88], [-3.376, 5.464, 9.689], [-4.646, 7.664, 9.691], [-1.254, 8.153, 9.7], [-3.315, 10.8, 9.73], [0.008, 5.045, 9.733], [-5.89, 10.842, 9.738], [-1.244, 2.797, 9.743], [-4.6, 12.962, 9.747], [1.238, 2.853, 9.748], [-2.846, 7.235, 11.143], [-1.801, 4.608, 11.159], [-4.598, 9.459, 11.162], [0.014, 1.412, 11.255], [2.772, 1.96, 11.256], [-7.38, 9.886, 11.262], [1.801, 4.643, 11.268], [-1.78, 9.87, 11.281], [-0.029, 6.841, 11.286], [-4.63, 12.575, 13.454], [0.911, 2.992, 13.462], [-1.736, 7.861, 13.556], [-2.873, 4.0, 13.601], [-5.641, 8.789, 13.602], [-4.086, 6.49, 13.554], [-0.529, 5.327, 13.621], [-3.325, 10.163, 13.626], [-1.398, 1.647, 13.656], [-6.945, 11.245, 13.655], [-0.954, 3.496, 15.676], [0.453, 1.121, 15.672], [2.76, 2.454, 15.671], [-5.122, 10.706, 15.674], [-3.708, 8.308, 15.657], [-2.327, 5.916, 15.654], [-0.019, 7.246, 15.718], [1.343, 4.825, 15.7], [-7.437, 9.365, 15.698], [-6.016, 6.977, 15.723], [0.899, 2.969, 17.784], [-1.411, 1.642, 17.782], [-4.651, 12.568, 17.786], [-6.954, 11.234, 17.784], [-1.899, 7.752, 17.781], [-4.197, 6.43, 17.778], [-2.772, 4.056, 17.78], [-0.469, 5.382, 17.781], [-5.544, 8.859, 17.78], [-3.239, 10.177, 17.779], [-0.946, 3.511, 19.874], [0.439, 1.11, 19.875], [2.746, 2.446, 19.888], [-5.099, 10.708, 19.89], [-3.726, 8.307, 19.882], [-2.327, 5.917, 19.882], [-0.016, 7.24, 19.875], [1.365, 4.844, 19.877], [-7.399, 9.367, 19.872], [-6.027, 6.962, 19.862]]}, "structure_relaxed_in_r2scan": {"lattice_angstrom": [[4.615, 2.664, 0.0], [-9.23, 10.658, 0.0], [-1.064, 0.198, 36.556]], "species": ["Sn", "Sn", "Sn", "Sn", "Sn", "Pd", "Pd", "Pd", "Pd", "Pd", "Pd", "Pd", "Pd", "Pd", "Pd", "Pd", "Pd", "Pd", "Pd", "Si", "Si", "Si", "Si", "Si", "Si", "Si", "Si", "Si", "C", "C", "C", "C", "C", "C", "C", "C", "C", "Si", "Si", "Si", "Si", "Si", "Si", "Si", "Si", "Si", "C", "C", "C", "C", "C", "C", "C", "C", "C", "Si", "Si", "Si", "Si", "Si", "Si", "Si", "Si", "Si", "C", "C", "C", "C", "C", "C", "C", "C", "C", "Si", "Si", "Si", "Si", "Si", "Si", "Si", "Si", "Si", "C", "C", "C", "C", "C", "C", "C", "C", "C", "Si", "Si", "Si", "Si", "Si", "Si", "Si", "Si", "Si", "C", "C", "C", "C", "C", "C", "C", "C", "C", "Si", "Si", "Si", "Si", "Si", "Si", "Si", "Si", "Si", "C", "C", "C", "C", "C", "C", "C", "C", "C", "Si", "Si", "Si", "Si", "Si", "Si", "Si", "Si", "Si", "C", "C", "C", "C", "C", "C", "C", "C", "C", "Si", "Si", "Si", "Si", "Si", "Si", "Si", "Si", "Si", "C", "C", "C", "C", "C", "C", "C", "C", "C", "Si", "Si", "Si", "Si", "Si", "Si", "Si", "Si", "Si", "Pd", "Pd", "Pd", "Pd", "Pd", "Pd", "Pd", "Pd", "Pd", "Pd", "Pd", "Pd", "Pd", "Pd", "Sn", "Sn", "Sn", "Sn", "Sn", "Pd", "Pd", "Pd", "Pd", "Pd", "Pd", "Pd", "Pd", "Pd", "Pd", "Pd", "Sn", "Pd", "Sn", "Pd", "Sn", "Pd", "Sn", "Pd", "Sn", "Pd", "Pd", "Pd", "Pd", "Pd", "Pd", "Pd", "Pd", "Pd", "Pd"], "cartesian_positions_angstrom": [[0.514, 5.181, -14.617], [-3.128, 6.202, -14.656], [-2.227, 9.996, -14.631], [-5.899, 11.015, -14.587], [-0.305, 1.46, -14.598], [1.976, 2.814, -14.576], [-8.214, 9.728, -14.579], [-1.741, 3.769, -14.553], [-4.506, 8.582, -14.548], [-0.865, 7.618, -14.52], [1.585, 0.935, -12.428], [-6.336, 8.952, -12.421], [0.172, 3.556, -12.405], [-1.637, 5.922, -12.403], [-4.486, 6.467, -12.337], [1.239, 6.258, -12.266], [-2.847, 8.924, -12.264], [-4.721, 11.412, -12.196], [3.233, 3.653, -12.196], [-7.67, 9.784, -10.444], [-1.531, 4.451, -10.436], [-0.014, 7.113, -10.405], [-4.622, 9.756, -10.412], [1.507, 4.449, -10.434], [-6.172, 12.42, -10.424], [-3.069, 7.083, -10.426], [-6.147, 7.129, -10.414], [0.031, 1.791, -10.405], [-3.066, 3.559, -9.758], [-4.603, 11.555, -9.764], [3.065, 3.554, -9.781], [-3.08, 8.872, -9.767], [-4.623, 6.217, -9.748], [-1.535, 6.226, -9.739], [-6.147, 8.886, -9.736], [-0.01, 3.557, -9.739], [-7.69, 11.544, -9.733], [1.54, 6.22, -7.869], [-4.612, 11.549, -7.874], [3.075, 3.556, -7.88], [-1.538, 6.22, -7.858], [-3.075, 8.88, -7.87], [-4.616, 6.22, -7.86], [-6.151, 8.885, -7.856], [-0.002, 3.556, -7.859], [-7.69, 11.547, -7.856], [-4.619, 13.324, -7.252], [-1.54, 2.663, -7.248], [-3.077, 10.658, -7.25], [-3.077, 5.33, -7.244], [-1.539, 7.997, -7.242], [-4.612, 7.995, -7.243], [0.002, 5.332, -7.243], [1.54, 2.669, -7.248], [-6.149, 10.661, -7.242], [-6.151, 10.66, -5.348], [-4.614, 7.995, -5.348], [-3.078, 10.658, -5.351], [-3.076, 5.328, -5.348], [-1.538, 7.996, -5.347], [-1.539, 2.664, -5.351], [0.001, 5.331, -5.348], [-0.002, 0.001, -5.352], [1.54, 2.666, -5.351], [1.538, 0.889, -4.722], [-6.154, 8.882, -4.721], [-4.614, 11.548, -4.72], [-4.614, 6.218, -4.72], [-3.076, 8.883, -4.719], [1.54, 6.217, -4.719], [-1.539, 6.218, -4.72], [3.077, 3.553, -4.72], [0.0, 3.553, -4.721], [1.538, 0.888, -2.831], [-6.153, 8.882, -2.831], [-4.615, 11.546, -2.831], [-4.615, 6.217, -2.831], [-3.077, 8.882, -2.831], [1.538, 6.217, -2.831], [-1.538, 6.217, -2.831], [3.077, 3.553, -2.831], [0.0, 3.553, -2.831], [0.0, 1.776, -2.204], [-7.692, 9.77, -2.204], [-6.153, 12.434, -2.204], [-1.538, 9.77, -2.204], [-4.615, 9.77, -2.204], [0.0, 7.105, -2.204], [-3.077, 7.105, -2.204], [1.538, 4.441, -2.204], [-1.538, 4.441, -2.204], [0.0, 1.776, -0.317], [-7.692, 9.77, -0.317], [-6.153, 12.434, -0.317], [-1.538, 9.77, -0.317], [-4.615, 9.77, -0.317], [0.0, 7.105, -0.317], [-3.077, 7.105, -0.317], [1.538, 4.441, -0.317], [-1.538, 4.441, -0.317], [-6.153, 10.658, 0.307], [-4.615, 7.993, 0.307], [-3.077, 10.658, 0.307], [-3.077, 5.329, 0.307], [-1.538, 7.993, 0.307], [-1.538, 2.664, 0.307], [0.0, 5.329, 0.307], [0.0, 0.0, 0.307], [1.538, 2.664, 0.307], [-6.153, 10.658, 2.2], [-4.615, 7.993, 2.2], [-3.077, 10.658, 2.2], [-3.077, 5.329, 2.2], [-1.538, 7.993, 2.2], [-1.538, 2.664, 2.2], [0.0, 5.329, 2.2], [0.0, 0.0, 2.2], [1.538, 2.664, 2.2], [0.0, 1.776, 2.831], [-7.692, 9.77, 2.831], [-6.153, 12.434, 2.831], [-1.538, 9.77, 2.831], [-4.615, 9.77, 2.831], [0.0, 7.105, 2.831], [-3.077, 7.105, 2.831], [1.538, 4.441, 2.831], [-1.538, 4.441, 2.831], [0.002, 1.772, 4.724], [-7.688, 9.775, 4.721], [-6.155, 12.438, 4.724], [-1.542, 9.774, 4.715], [-4.614, 9.767, 4.718], [0.003, 7.099, 4.715], [-3.07, 7.108, 4.715], [1.545, 4.442, 4.721], [-1.539, 4.442, 4.718], [1.54, 0.89, 5.365], [-6.153, 8.885, 5.354], [-4.612, 11.546, 5.328], [-4.613, 6.218, 5.311], [-3.075, 8.884, 5.352], [1.542, 6.215, 5.356], [-1.535, 6.216, 5.352], [3.08, 3.553, 5.366], [0.002, 3.554, 5.33], [-4.617, 6.215, 7.175], [-4.609, 11.548, 7.201], [0.007, 3.556, 7.203], [-6.153, 8.886, 7.251], [-3.071, 3.55, 7.253], [-1.537, 6.216, 7.247], [-3.077, 8.882, 7.247], [1.541, 0.893, 7.269], [3.083, 3.552, 7.27], [-3.088, 5.334, 7.836], [-4.617, 7.981, 7.836], [-1.532, 7.996, 7.833], [-3.077, 10.661, 7.862], [0.004, 5.326, 7.864], [-6.14, 10.667, 7.866], [-1.522, 2.67, 7.868], [-9.222, 10.646, 7.875], [1.534, 2.674, 7.876], [-3.381, 5.493, 9.686], [-4.626, 7.649, 9.686], [-1.243, 8.16, 9.686], [-3.322, 10.812, 9.729], [0.013, 5.034, 9.731], [-5.859, 10.829, 9.727], [-1.241, 2.83, 9.731], [-4.601, 12.955, 9.741], [1.23, 2.856, 9.743], [-2.81, 7.26, 11.14], [-1.82, 4.614, 11.162], [-4.606, 9.44, 11.163], [0.009, 1.405, 11.249], [2.763, 1.96, 11.252], [-7.38, 9.917, 11.254], [1.825, 4.631, 11.259], [-1.788, 9.884, 11.27], [-0.02, 6.827, 11.273], [-4.624, 12.551, 13.461], [0.899, 3.012, 13.467], [-1.714, 7.872, 13.563], [-2.914, 3.983, 13.618], [-5.673, 8.764, 13.616], [-4.066, 6.502, 13.544], [-0.574, 5.334, 13.617], [-3.34, 10.122, 13.624], [-1.403, 1.647, 13.662], [-6.954, 11.24, 13.662], [-0.973, 3.484, 15.657], [0.447, 1.109, 15.659], [2.746, 2.46, 15.66], [-5.146, 10.696, 15.652], [-3.725, 8.297, 15.646], [-2.345, 5.907, 15.635], [-0.042, 7.244, 15.743], [1.319, 4.822, 15.709], [-7.458, 9.348, 15.703], [-6.031, 6.963, 15.748], [0.884, 2.948, 17.773], [-1.433, 1.642, 17.799], [-4.68, 12.558, 17.777], [-6.973, 11.224, 17.795], [-1.932, 7.721, 17.787], [-4.229, 6.421, 17.795], [-2.773, 4.068, 17.778], [-0.47, 5.376, 17.786], [-5.547, 8.871, 17.776], [-3.248, 10.174, 17.785], [-0.952, 3.506, 19.878], [0.428, 1.107, 19.875], [2.729, 2.444, 19.889], [-5.115, 10.701, 19.911], [-3.742, 8.295, 19.884], [-2.351, 5.893, 19.908], [-0.048, 7.229, 19.888], [1.351, 4.841, 19.859], [-7.419, 9.37, 19.867], [-6.053, 6.964, 19.854]]}}, {"contact_face": "(111)", "contact_strains_percent": [-5.8, -5.8], "area_angstrom2": 24.6, "formula": "C24Pd18Si28Sn4", "electron_barrier_eV": 0.93, "hole_barrier_eV": 1.98, "interface_energy_J_per_m2": 0.47, "rough_electron_barrier_at_the_opposite_face_eV": 1.47, "k_mesh": [6, 6, 1], "largest_force_eV_per_angstrom": 0.062, "relaxation_settled": true, "thickest_mixed_layer_angstrom": 0.5, "contact_atoms": 22, "contact_atoms_over_3.6_angstrom_from_the_semiconductors": 13, "structure_from_the_learned_potential": {"lattice_angstrom": [[4.615, 2.664, 0.0], [-4.615, 2.664, 0.0], [1.46, 0.869, 36.233]], "species": ["Sn", "Pd", "Pd", "Pd", "Si", "Pd", "Pd", "Pd", "Si", "Si", "Si", "C", "C", "C", "Si", "Si", "Si", "C", "C", "C", "Si", "Si", "Si", "C", "C", "C", "Si", "Si", "Si", "C", "C", "C", "Si", "Si", "Si", "C", "C", "C", "Si", "Si", "Si", "C", "C", "C", "Si", "Si", "Si", "C", "C", "C", "Si", "Si", "Si", "C", "C", "C", "Si", "Si", "Si", "Pd", "Pd", "Pd", "Pd", "Pd", "Pd", "Sn", "Pd", "Pd", "Sn", "Pd", "Pd", "Pd", "Sn", "Pd"], "cartesian_positions_angstrom": [[1.536, 2.672, -15.372], [-0.738, 3.97, -15.22], [-3.067, 2.717, -15.221], [-0.819, 1.328, -15.216], [0.006, 0.011, -13.226], [-2.62, 1.53, -12.698], [2.63, 1.524, -12.697], [-0.002, 2.306, -12.695], [1.554, 4.43, -10.403], [0.005, 1.797, -10.403], [3.059, 1.772, -10.402], [-1.524, 0.884, -9.763], [-0.001, 3.57, -9.763], [-3.089, 3.546, -9.763], [3.081, 3.552, -7.868], [-0.0, 3.558, -7.868], [-3.079, 3.552, -7.868], [1.539, 2.666, -7.251], [-1.538, 2.666, -7.25], [0.0, 5.33, -7.242], [-1.537, 2.666, -5.352], [0.001, 0.001, -5.349], [1.539, 2.665, -5.352], [1.539, 0.888, -4.719], [-1.538, 0.889, -4.719], [0.001, 3.553, -4.719], [1.538, 0.888, -2.831], [-1.538, 0.888, -2.831], [0.0, 3.553, -2.831], [0.0, 1.776, -2.204], [1.538, 4.441, -2.204], [-1.538, 4.441, -2.204], [0.0, 1.776, -0.317], [1.538, 4.441, -0.317], [-1.538, 4.441, -0.317], [-1.538, 2.664, 0.307], [0.0, 0.0, 0.307], [1.538, 2.664, 0.307], [-1.538, 2.664, 2.2], [0.0, 0.0, 2.2], [1.538, 2.664, 2.2], [0.0, 1.776, 2.831], [1.538, 4.441, 2.831], [-1.538, 4.441, 2.831], [-0.004, 1.777, 4.713], [1.538, 4.434, 4.714], [-1.535, 4.44, 4.713], [1.538, 0.886, 5.325], [-1.539, 0.886, 5.359], [-0.0, 3.55, 5.361], [1.537, 0.885, 7.192], [-1.539, 0.884, 7.251], [-0.0, 3.549, 7.254], [0.008, 0.003, 7.86], [-1.549, 2.665, 7.859], [1.539, 2.65, 7.861], [0.282, 0.168, 9.72], [-1.83, 2.819, 9.72], [1.545, 2.33, 9.723], [-0.296, 1.942, 11.199], [-1.24, 4.601, 11.202], [1.535, 4.097, 11.206], [0.619, 4.925, 13.636], [-1.627, 3.45, 13.634], [0.776, 2.246, 13.673], [3.004, 3.538, 13.688], [-0.079, 0.874, 16.105], [2.234, 2.193, 16.121], [-0.082, 3.534, 16.004], [-2.395, 2.195, 16.1], [1.456, 3.544, 18.505], [-0.845, 2.214, 18.5], [1.46, 0.878, 18.582], [3.769, 2.207, 18.511]]}, "structure_relaxed_in_r2scan": {"lattice_angstrom": [[4.615, 2.664, 0.0], [-4.615, 2.664, 0.0], [1.462, 0.861, 36.277]], "species": ["Sn", "Pd", "Pd", "Pd", "Si", "Pd", "Pd", "Pd", "Si", "Si", "Si", "C", "C", "C", "Si", "Si", "Si", "C", "C", "C", "Si", "Si", "Si", "C", "C", "C", "Si", "Si", "Si", "C", "C", "C", "Si", "Si", "Si", "C", "C", "C", "Si", "Si", "Si", "C", "C", "C", "Si", "Si", "Si", "C", "C", "C", "Si", "Si", "Si", "C", "C", "C", "Si", "Si", "Si", "Pd", "Pd", "Pd", "Pd", "Pd", "Pd", "Sn", "Pd", "Pd", "Sn", "Pd", "Pd", "Pd", "Sn", "Pd"], "cartesian_positions_angstrom": [[1.517, 2.687, -15.417], [-0.74, 3.985, -15.226], [-3.086, 2.745, -15.215], [-0.843, 1.332, -15.218], [0.01, 0.01, -13.196], [-2.627, 1.536, -12.696], [2.645, 1.534, -12.697], [0.007, 2.291, -12.689], [1.552, 4.425, -10.409], [0.009, 1.788, -10.407], [3.063, 1.77, -10.408], [-1.521, 0.882, -9.76], [-0.002, 3.565, -9.76], [-3.084, 3.539, -9.76], [3.084, 3.55, -7.872], [-0.0, 3.557, -7.872], [-3.078, 3.547, -7.872], [1.54, 2.663, -7.249], [-1.537, 2.663, -7.243], [0.002, 5.328, -7.233], [-1.538, 2.664, -5.352], [0.001, -0.001, -5.348], [1.539, 2.664, -5.355], [1.54, 0.889, -4.716], [-1.539, 0.888, -4.716], [0.001, 3.551, -4.716], [1.538, 0.888, -2.831], [-1.538, 0.888, -2.831], [0.0, 3.553, -2.831], [0.0, 1.776, -2.204], [1.538, 4.441, -2.204], [-1.538, 4.441, -2.204], [0.0, 1.776, -0.317], [1.538, 4.441, -0.317], [-1.538, 4.441, -0.317], [-1.538, 2.664, 0.307], [0.0, 0.0, 0.307], [1.538, 2.664, 0.307], [-1.538, 2.664, 2.2], [0.0, 0.0, 2.2], [1.538, 2.664, 2.2], [0.0, 1.776, 2.831], [1.538, 4.441, 2.831], [-1.538, 4.441, 2.831], [-0.005, 1.78, 4.718], [1.537, 4.437, 4.718], [-1.535, 4.444, 4.718], [1.538, 0.889, 5.321], [-1.539, 0.889, 5.356], [-0.001, 3.554, 5.359], [1.536, 0.889, 7.19], [-1.54, 0.888, 7.253], [-0.002, 3.553, 7.258], [0.007, 0.007, 7.855], [-1.551, 2.669, 7.856], [1.538, 2.654, 7.857], [0.284, 0.185, 9.713], [-1.841, 2.828, 9.713], [1.548, 2.324, 9.716], [-0.295, 1.96, 11.201], [-1.239, 4.607, 11.2], [1.526, 4.105, 11.204], [0.631, 4.915, 13.648], [-1.619, 3.441, 13.624], [0.787, 2.228, 13.67], [3.013, 3.53, 13.662], [-0.066, 0.88, 16.126], [2.259, 2.174, 16.128], [-0.072, 3.525, 16.01], [-2.397, 2.178, 16.103], [1.442, 3.53, 18.517], [-0.864, 2.221, 18.523], [1.449, 0.876, 18.606], [3.772, 2.206, 18.532]]}}, {"contact_face": "(110)", "contact_strains_percent": [2.5, -5.8], "area_angstrom2": 65.6, "formula": "C64Pd43Si73Sn12", "electron_barrier_eV": 0.79, "hole_barrier_eV": 2.12, "interface_energy_J_per_m2": 1.38, "rough_electron_barrier_at_the_opposite_face_eV": 1.45, "k_mesh": [6, 2, 1], "largest_force_eV_per_angstrom": 0.093, "relaxation_settled": true, "thickest_mixed_layer_angstrom": 0.0, "contact_atoms": 55, "contact_atoms_over_3.6_angstrom_from_the_semiconductors": 37, "structure_from_the_learned_potential": {"lattice_angstrom": [[4.615, 2.664, 0.0], [-6.153, 10.658, 0.0], [-0.479, -4.348, 35.97]], "species": ["Pd", "Pd", "Pd", "Pd", "Pd", "Pd", "Pd", "Sn", "Pd", "Sn", "Pd", "Sn", "Pd", "Pd", "Pd", "Pd", "Pd", "Pd", "Si", "Si", "Si", "Si", "Si", "Si", "Si", "Si", "Si", "C", "C", "C", "C", "C", "C", "C", "C", "Si", "Si", "Si", "Si", "Si", "Si", "Si", "Si", "C", "C", "C", "C", "C", "C", "C", "C", "Si", "Si", "Si", "Si", "Si", "Si", "Si", "Si", "C", "C", "C", "C", "C", "C", "C", "C", "Si", "Si", "Si", "Si", "Si", "Si", "Si", "Si", "C", "C", "C", "C", "C", "C", "C", "C", "Si", "Si", "Si", "Si", "Si", "Si", "Si", "Si", "C", "C", "C", "C", "C", "C", "C", "C", "Si", "Si", "Si", "Si", "Si", "Si", "Si", "Si", "C", "C", "C", "C", "C", "C", "C", "C", "Si", "Si", "Si", "Si", "Si", "Si", "Si", "Si", "C", "C", "C", "C", "C", "C", "C", "C", "Si", "Si", "Si", "Si", "Si", "Si", "Si", "Si", "C", "C", "C", "C", "C", "C", "C", "C", "Si", "Si", "Si", "Si", "Si", "Si", "Si", "Si", "Pd", "Pd", "Pd", "Pd", "Pd", "Pd", "Pd", "Pd", "Pd", "Sn", "Sn", "Pd", "Sn", "Pd", "Pd", "Pd", "Pd", "Pd", "Pd", "Pd", "Sn", "Pd", "Sn", "Pd", "Sn", "Pd", "Pd", "Pd", "Pd", "Pd", "Pd", "Pd", "Sn", "Pd", "Sn", "Pd", "Sn"], "cartesian_positions_angstrom": [[-1.098, 3.686, -15.635], [-5.048, 10.544, -15.622], [-2.812, 11.955, -15.629], [1.236, 4.915, -15.616], [-3.107, 7.097, -15.578], [-0.808, 8.419, -15.552], [3.591, 3.859, -14.576], [1.223, 2.485, -14.216], [-0.706, 10.827, -14.069], [-2.943, 9.497, -14.045], [1.327, 7.303, -14.058], [-0.948, 6.034, -14.062], [-3.109, 7.091, -12.746], [-2.863, 12.237, -12.733], [1.469, 4.73, -12.73], [-1.047, 3.719, -12.721], [-4.999, 10.561, -12.713], [-0.755, 8.453, -12.47], [3.643, 3.886, -12.277], [-1.512, 4.413, -10.473], [-4.628, 9.81, -10.47], [-0.035, 7.186, -10.446], [-1.487, 9.7, -10.446], [-3.077, 7.107, -10.422], [-3.089, 12.408, -10.391], [1.507, 4.446, -10.389], [-0.013, 1.77, -10.244], [-1.527, 6.206, -9.826], [-3.084, 8.902, -9.826], [1.516, 6.25, -9.829], [-1.524, 11.515, -9.829], [-4.621, 11.546, -9.718], [-0.006, 3.55, -9.72], [3.034, 3.531, -9.701], [0.028, 8.9, -9.692], [-1.532, 6.216, -7.906], [-3.076, 8.891, -7.906], [1.533, 6.234, -7.902], [-1.528, 11.536, -7.902], [0.01, 8.889, -7.838], [-4.613, 11.541, -7.836], [-0.005, 3.559, -7.837], [3.06, 3.544, -7.828], [-1.543, 7.993, -7.271], [-3.065, 10.656, -7.256], [0.003, 5.342, -7.258], [-4.607, 8.007, -7.254], [-3.063, 5.332, -7.254], [-1.542, 13.308, -7.248], [3.062, 5.335, -7.248], [1.526, 2.659, -7.218], [-4.61, 8.0, -5.355], [-3.068, 10.655, -5.353], [-3.068, 5.33, -5.355], [-1.54, 7.993, -5.363], [-1.545, 2.669, -5.348], [0.001, 5.338, -5.354], [-0.0, -0.007, -5.348], [1.534, 2.662, -5.333], [-1.536, 11.544, -4.718], [1.54, 0.882, -4.72], [0.002, 8.882, -4.731], [-3.073, 8.881, -4.722], [1.537, 6.22, -4.718], [-1.537, 6.221, -4.722], [3.076, 3.554, -4.719], [-0.004, 3.558, -4.72], [-1.538, 11.546, -2.831], [1.538, 0.888, -2.831], [0.0, 8.882, -2.831], [-3.077, 8.882, -2.831], [1.538, 6.217, -2.831], [-1.538, 6.217, -2.831], [3.077, 3.553, -2.831], [0.0, 3.553, -2.831], [-3.077, 12.434, -2.204], [0.0, 1.776, -2.204], [-1.538, 9.77, -2.204], [-4.615, 9.77, -2.204], [0.0, 7.105, -2.204], [-3.077, 7.105, -2.204], [1.538, 4.441, -2.204], [-1.538, 4.441, -2.204], [-3.077, 12.434, -0.317], [0.0, 1.776, -0.317], [-1.538, 9.77, -0.317], [-4.615, 9.77, -0.317], [0.0, 7.105, -0.317], [-3.077, 7.105, -0.317], [1.538, 4.441, -0.317], [-1.538, 4.441, -0.317], [-4.615, 7.993, 0.307], [-3.077, 10.658, 0.307], [-3.077, 5.329, 0.307], [-1.538, 7.993, 0.307], [-1.538, 2.664, 0.307], [0.0, 5.329, 0.307], [0.0, 0.0, 0.307], [1.538, 2.664, 0.307], [-4.615, 7.993, 2.2], [-3.077, 10.658, 2.2], [-3.077, 5.329, 2.2], [-1.538, 7.993, 2.2], [-1.538, 2.664, 2.2], [0.0, 5.329, 2.2], [0.0, 0.0, 2.2], [1.538, 2.664, 2.2], [-3.077, 12.434, 2.831], [0.0, 1.776, 2.831], [-1.538, 9.77, 2.831], [-4.615, 9.77, 2.831], [0.0, 7.105, 2.831], [-3.077, 7.105, 2.831], [1.538, 4.441, 2.831], [-1.538, 4.441, 2.831], [-3.074, 12.433, 4.708], [0.002, 1.779, 4.714], [-1.538, 9.764, 4.713], [-4.617, 9.77, 4.71], [0.005, 7.105, 4.719], [-3.082, 7.103, 4.71], [1.538, 4.44, 4.724], [-1.539, 4.434, 4.718], [-1.54, 11.539, 5.336], [1.541, 0.892, 5.341], [-0.001, 8.881, 5.365], [-3.082, 8.88, 5.34], [1.542, 6.212, 5.379], [-1.538, 6.214, 5.32], [3.083, 3.553, 5.343], [-0.001, 3.55, 5.371], [-1.55, 6.214, 7.184], [-3.092, 8.879, 7.219], [3.096, 3.547, 7.223], [-1.542, 11.536, 7.216], [1.543, 0.89, 7.222], [0.0, 3.55, 7.267], [-0.006, 8.881, 7.262], [1.538, 6.212, 7.281], [-1.561, 7.986, 7.829], [-6.138, 10.643, 7.829], [-3.072, 5.335, 7.862], [1.561, 2.667, 7.861], [-0.022, 5.331, 7.868], [-3.081, 10.656, 7.858], [-4.626, 7.997, 7.873], [-1.529, 2.646, 7.909], [-1.657, 7.751, 9.689], [-5.903, 10.447, 9.691], [-0.352, 5.479, 9.72], [1.778, 2.822, 9.729], [-2.777, 5.55, 9.728], [-3.301, 10.523, 9.73], [-4.734, 8.332, 9.743], [3.066, 5.002, 9.785], [0.183, 7.339, 11.049], [0.306, 1.654, 11.059], [-1.586, 9.638, 11.082], [1.174, 4.6, 11.223], [-2.929, 12.324, 11.244], [-1.596, 4.074, 11.338], [-3.385, 7.385, 11.4], [-0.872, 11.463, 13.056], [3.171, 4.269, 13.162], [-3.254, 10.117, 13.177], [-1.134, 6.499, 13.255], [1.225, 7.874, 13.4], [0.886, 2.932, 13.389], [-1.048, 9.006, 14.499], [3.095, 1.832, 14.526], [1.024, 5.385, 14.583], [-3.369, 7.703, 14.529], [-1.264, 4.019, 14.618], [0.761, 0.507, 14.6], [-3.19, 10.085, 16.0], [-0.885, 11.398, 16.027], [0.921, 2.956, 16.122], [3.214, 4.295, 16.048], [-1.181, 6.532, 16.005], [1.138, 7.849, 16.116], [-1.025, 8.946, 17.46], [-3.344, 7.626, 17.447], [3.102, 1.859, 17.462], [0.781, 0.52, 17.488], [1.022, 5.428, 17.467], [-1.27, 4.102, 17.48], [-0.928, 11.376, 18.972], [-3.23, 10.053, 18.731], [3.206, 4.346, 18.875], [0.891, 3.003, 19.002], [1.199, 7.84, 18.911], [-1.121, 6.5, 18.978]]}, "structure_relaxed_in_r2scan": {"lattice_angstrom": [[4.615, 2.664, 0.0], [-6.153, 10.658, 0.0], [-0.463, -4.33, 35.995]], "species": ["Pd", "Pd", "Pd", "Pd", "Pd", "Pd", "Pd", "Sn", "Pd", "Sn", "Pd", "Sn", "Pd", "Pd", "Pd", "Pd", "Pd", "Pd", "Si", "Si", "Si", "Si", "Si", "Si", "Si", "Si", "Si", "C", "C", "C", "C", "C", "C", "C", "C", "Si", "Si", "Si", "Si", "Si", "Si", "Si", "Si", "C", "C", "C", "C", "C", "C", "C", "C", "Si", "Si", "Si", "Si", "Si", "Si", "Si", "Si", "C", "C", "C", "C", "C", "C", "C", "C", "Si", "Si", "Si", "Si", "Si", "Si", "Si", "Si", "C", "C", "C", "C", "C", "C", "C", "C", "Si", "Si", "Si", "Si", "Si", "Si", "Si", "Si", "C", "C", "C", "C", "C", "C", "C", "C", "Si", "Si", "Si", "Si", "Si", "Si", "Si", "Si", "C", "C", "C", "C", "C", "C", "C", "C", "Si", "Si", "Si", "Si", "Si", "Si", "Si", "Si", "C", "C", "C", "C", "C", "C", "C", "C", "Si", "Si", "Si", "Si", "Si", "Si", "Si", "Si", "C", "C", "C", "C", "C", "C", "C", "C", "Si", "Si", "Si", "Si", "Si", "Si", "Si", "Si", "Pd", "Pd", "Pd", "Pd", "Pd", "Pd", "Pd", "Pd", "Pd", "Sn", "Sn", "Pd", "Sn", "Pd", "Pd", "Pd", "Pd", "Pd", "Pd", "Pd", "Sn", "Pd", "Sn", "Pd", "Sn", "Pd", "Pd", "Pd", "Pd", "Pd", "Pd", "Pd", "Sn", "Pd", "Sn", "Pd", "Sn"], "cartesian_positions_angstrom": [[-1.116, 3.697, -15.65], [-5.043, 10.54, -15.628], [-2.816, 11.958, -15.659], [1.219, 4.917, -15.644], [-3.082, 7.104, -15.604], [-0.797, 8.426, -15.566], [3.583, 3.866, -14.586], [1.215, 2.484, -14.27], [-0.702, 10.833, -14.111], [-2.935, 9.505, -14.008], [1.326, 7.306, -14.089], [-0.939, 6.033, -14.022], [-3.106, 7.095, -12.777], [-2.91, 12.236, -12.764], [1.445, 4.691, -12.759], [-1.107, 3.706, -12.708], [-5.038, 10.516, -12.7], [-0.746, 8.459, -12.449], [3.652, 3.889, -12.293], [-1.511, 4.408, -10.464], [-4.631, 9.811, -10.46], [-0.032, 7.188, -10.437], [-1.484, 9.701, -10.435], [-3.067, 7.112, -10.458], [-3.084, 12.408, -10.405], [1.511, 4.449, -10.403], [-0.013, 1.769, -10.258], [-1.523, 6.202, -9.822], [-3.083, 8.904, -9.82], [1.518, 6.249, -9.813], [-1.523, 11.513, -9.813], [-4.618, 11.552, -9.71], [0.003, 3.547, -9.711], [3.038, 3.531, -9.697], [0.046, 8.909, -9.69], [-1.529, 6.211, -7.91], [-3.079, 8.894, -7.908], [1.532, 6.233, -7.899], [-1.529, 11.533, -7.898], [0.016, 8.891, -7.842], [-4.612, 11.548, -7.839], [0.002, 3.555, -7.84], [3.06, 3.544, -7.835], [-1.541, 7.993, -7.268], [-3.067, 10.657, -7.245], [0.004, 5.339, -7.247], [-4.607, 8.005, -7.241], [-3.062, 5.332, -7.242], [-1.54, 13.311, -7.242], [3.065, 5.334, -7.242], [1.53, 2.66, -7.203], [-4.611, 8.0, -5.354], [-3.07, 10.656, -5.354], [-3.069, 5.33, -5.354], [-1.541, 7.992, -5.366], [-1.544, 2.669, -5.351], [0.001, 5.337, -5.355], [0.0, -0.007, -5.35], [1.534, 2.663, -5.332], [-1.536, 11.544, -4.712], [1.54, 0.883, -4.713], [0.001, 8.882, -4.724], [-3.073, 8.881, -4.717], [1.537, 6.22, -4.712], [-1.537, 6.22, -4.716], [3.078, 3.554, -4.714], [-0.004, 3.558, -4.713], [-1.538, 11.546, -2.831], [1.538, 0.888, -2.831], [0.0, 8.882, -2.831], [-3.077, 8.882, -2.831], [1.538, 6.217, -2.831], [-1.538, 6.217, -2.831], [3.077, 3.553, -2.831], [0.0, 3.553, -2.831], [-3.077, 12.434, -2.204], [0.0, 1.776, -2.204], [-1.538, 9.77, -2.204], [-4.615, 9.77, -2.204], [0.0, 7.105, -2.204], [-3.077, 7.105, -2.204], [1.538, 4.441, -2.204], [-1.538, 4.441, -2.204], [-3.077, 12.434, -0.317], [0.0, 1.776, -0.317], [-1.538, 9.77, -0.317], [-4.615, 9.77, -0.317], [0.0, 7.105, -0.317], [-3.077, 7.105, -0.317], [1.538, 4.441, -0.317], [-1.538, 4.441, -0.317], [-4.615, 7.993, 0.307], [-3.077, 10.658, 0.307], [-3.077, 5.329, 0.307], [-1.538, 7.993, 0.307], [-1.538, 2.664, 0.307], [0.0, 5.329, 0.307], [0.0, 0.0, 0.307], [1.538, 2.664, 0.307], [-4.615, 7.993, 2.2], [-3.077, 10.658, 2.2], [-3.077, 5.329, 2.2], [-1.538, 7.993, 2.2], [-1.538, 2.664, 2.2], [0.0, 5.329, 2.2], [0.0, 0.0, 2.2], [1.538, 2.664, 2.2], [-3.077, 12.434, 2.831], [0.0, 1.776, 2.831], [-1.538, 9.77, 2.831], [-4.615, 9.77, 2.831], [0.0, 7.105, 2.831], [-3.077, 7.105, 2.831], [1.538, 4.441, 2.831], [-1.538, 4.441, 2.831], [-3.075, 12.431, 4.709], [0.002, 1.777, 4.714], [-1.54, 9.763, 4.718], [-4.617, 9.766, 4.711], [0.004, 7.107, 4.723], [-3.085, 7.103, 4.715], [1.537, 4.441, 4.724], [-1.539, 4.433, 4.719], [-1.542, 11.539, 5.333], [1.541, 0.888, 5.331], [-0.004, 8.883, 5.368], [-3.083, 8.88, 5.342], [1.54, 6.213, 5.371], [-1.541, 6.214, 5.315], [3.082, 3.551, 5.338], [0.0, 3.547, 5.362], [-1.552, 6.212, 7.179], [-3.089, 8.876, 7.227], [3.095, 3.544, 7.216], [-1.542, 11.536, 7.214], [1.543, 0.882, 7.208], [0.0, 3.547, 7.26], [-0.012, 8.883, 7.277], [1.531, 6.212, 7.276], [-1.564, 7.976, 7.836], [-6.138, 10.644, 7.82], [-3.072, 5.334, 7.861], [1.562, 2.656, 7.849], [-0.028, 5.325, 7.854], [-3.083, 10.656, 7.853], [-4.628, 8.005, 7.886], [-1.533, 2.642, 7.897], [-1.622, 7.702, 9.696], [-5.946, 10.472, 9.688], [-0.32, 5.456, 9.713], [1.745, 2.712, 9.708], [-2.786, 5.537, 9.728], [-3.276, 10.556, 9.735], [-4.771, 8.329, 9.765], [3.088, 5.074, 9.768], [0.218, 7.282, 11.059], [0.248, 1.654, 11.082], [-1.598, 9.594, 11.069], [1.253, 4.511, 11.135], [-2.939, 12.337, 11.255], [-1.579, 4.113, 11.338], [-3.391, 7.352, 11.36], [-0.849, 11.461, 13.012], [3.16, 4.29, 13.203], [-3.227, 10.11, 13.22], [-1.16, 6.537, 13.292], [1.205, 7.886, 13.411], [0.871, 2.959, 13.405], [-1.044, 9.026, 14.52], [3.106, 1.833, 14.482], [1.01, 5.408, 14.586], [-3.374, 7.718, 14.536], [-1.275, 4.036, 14.633], [0.762, 0.518, 14.584], [-3.192, 10.103, 16.001], [-0.89, 11.423, 16.041], [0.939, 2.972, 16.116], [3.224, 4.314, 16.074], [-1.18, 6.553, 16.023], [1.144, 7.864, 16.141], [-1.021, 8.963, 17.467], [-3.341, 7.648, 17.452], [3.104, 1.874, 17.458], [0.788, 0.536, 17.485], [1.03, 5.443, 17.457], [-1.26, 4.116, 17.482], [-0.94, 11.386, 18.981], [-3.24, 10.063, 18.745], [3.212, 4.362, 18.881], [0.89, 3.031, 19.01], [1.211, 7.856, 18.93], [-1.101, 6.507, 18.99]]}}], "notes_on_the_results": {"notes": ["the search could add or remove atoms at the chemical potentials given, as if from a reservoir, and the interface energy includes what that gained; had the two crystals been their only source, with pure elements left over, the same cells would give 1.82 J/m², or less if those elements reacted in turn"]}, "run_times": ["structure search with the learned potential PET-MAD, 3 runs (74 to 221 atoms): 496 to 1,196 s each on 16 vCPUs (AMD EPYC).", "r²SCAN relaxation in our DFT code, 3 runs (74 to 221 atoms): 257 to 544 s each on 16 vCPUs (AMD EPYC).", "r²SCAN single point in our DFT code (221 atoms): 2,052 s on 16 vCPUs (Intel Xeon).", "r²SCAN single point in our DFT code, 2 runs (74 to 192 atoms): 179 to 432 s each on 16 vCPUs (Intel Xeon)."]}